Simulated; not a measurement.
{"subject": "Diffusion of Cu in place of Si, with one Si vacancy, along the coincidence interface of C54 TiSi2(001) with Si-terminated 3C-SiC(111)", "series": ["Vacancies, alone or with a guest, diffusing along the coincidence interface of C54 TiSi2(001) with Si-terminated 3C-SiC(111), in which the moving element changes", "Diffusion of Cu in place of Si, with one Si vacancy, along interfaces of TiSi2 (C54), in which the liner or cap changes"], "method": "Plane-wave PAW r²SCAN, at a cutoff of 450 eV, with no spin–orbit coupling, zero-point energy, tunnelling or entropy. The periodic cell has 119 sites and one defect, 8.2 Å from its images. Its size is fixed, as are the atoms at its second interface, 14.9 Å away through the TiSi2 and 10.3 Å on the other side. The perfect crystal's cell has 96 sites, and meshes that are about as dense. A learned potential proposed the defect's forms and the hops between them, some of several atoms at once, from 4.5 Å into the TiSi2, where heights are negative, to 1.0 Å beyond the interface. Any Si site of the SiC in that zone counted as the wire's do. The guest wasn't tried on the other sites of the SiC or inside that, where it may lie lower. An optimiser of ours then relaxed on r²SCAN's forces the forms that might be lowest, and the forms and saddles of the lowest routes, aiming at 0.03 eV/Å, on 6 k-points and with a Gaussian smearing of 0.25 eV. Those runs had no spin. It passed by those of the host's hops that the potential, corrected by the case's DFT results, put about 0.3 eV or more under their route's top. Hops in which atoms pass from site to site in a ring round the cell, or that take an antisite about half its width from the rest of the defect, were left out. Each relaxed hop was traced from end to end, in steps that move no atom by more than about 1 Å, so a short one may have no points but its ends and its top. No frequencies were calculated. Each energy is a single point on 39 k-points, with a search for lower electronic states, extrapolated from a smearing of 0.15 eV. There the program solves a few k-points and interpolates to the rest, and the search's trials take a coarser mesh. The other methods are such single points on r²SCAN's deciding structures, on 39 k-points, scaled to their own volume of TiSi2: PBEsol (390 eV, lengths × 0.996) and RPBE (390 eV, lengths × 1.0114). Lengths, charges and moments are r²SCAN's. A route is a chain of hops that carries Cu on without end, at least partly along the named direction, and its migration barrier is its highest point over that defect's lowest form. A guest and its vacancy or extra atom travel together, within about half the cell's width, so routes on which they part are left out. Of the host's atoms only Si was sent from site to site, so forms and routes with antisites weren't sought, though any that turned up count. They could raise or lower the barrier. Each migration barrier counts from the lowest state in its own cell, so where the interface binds the mover it can have a higher one than the crystal and still carry more.", "known_errors": "In random cases without a gap, a second search, twice as hard and on another potential, changed the easiest direction's value by 0.03 eV on average (2% of the mean value), and by over 0.1 eV in 4 of 32, and the other direction's by 0.02 eV on average (1% of the mean value), and by over 0.1 eV in 3 of 32. In tests, mostly of metals' grain boundaries, a new search in a cell of about twice the area changed the easiest direction's value by 0.15 eV on average (8% of the mean value), and by over 0.1 eV in 7 of 12, and the other direction's by 0.13 eV on average (6% of the mean value), and by over 0.1 eV in 3 of 11. One ordered boundary or interface at 0 K isn't a real one, which is more disordered and has many routes. ", "lab_check": "This sort missed its lab check, of activation energies along wires' interfaces. Differences between liners or caps were off by 0.39 eV, or 128% of their measured size. Real liners and caps are often amorphous, and ours are crystals.", "clean_interface": {"method": "r²SCAN", "surface_cells_of_wire_and_partner": [3, 7], "angle_between_their_shortest_lattice_vectors_deg": 10.7, "wire_strain_percent": 0, "partner_principal_strains_percent": [1.6, 1.0], "wire_thickness_A": 14.9, "partner_thickness_A": 10.3, "wire_atoms_in_a_full_layer": 9, "wire_atoms_added_at_the_interface": 0, "wires_outer_layers": [{"atoms": 9, "spacing_from_the_partners_first_layer_A": 2.26}], "pairs_across_the_interface": {"Si-C": {"shortest_A": 3.11}, "Si-Si": {"shortest_A": 2.36, "within_2.66_A": {"pairs_per_nm2": 10.2, "mean_A": 2.51}}, "Ti-C": {"shortest_A": 2.49, "within_2.83_A": {"pairs_per_nm2": 3.4, "mean_A": 2.57}}, "Ti-Si": {"shortest_A": 2.61, "within_3.25_A": {"pairs_per_nm2": 15.3, "mean_A": 2.81}}}, "work_of_separation_J_m2": 2.83, "parted_face": "The faces keep the interface's own arrangement or number of atoms, so they aren't both perfect.", "work_of_adhesion_against_a_perfect_face_J_m2": 2.8, "work_of_parting_one_layer_within_the_wire_J_m2": 2.85, "found_by": "learned potentials' searches over translations and the number of the wire's formula units, with the lowest forms relaxed in r²SCAN. The orientation and termination were chosen, and the interface was kept sharp.", "antisites": "The clean interface already has Ti on a site of the crystal's Si (0.8 Å from the plane) and Si on a site of the crystal's Ti (1.4 Å from the plane). Sites here are named by their atoms in the clean cell. So a guest or vacancy in such an atom's place is really on the other sublattice, and its binding includes that antisite's removal, while the other element in its place restores the crystal's order."}, "doubts": ["Some of these results are doubtful; see the notes after them."], "at_the_interface": [{"defect": "Cu in place of Si, with one Si vacancy", "searched": {"PET-MAD": {"starts": 164, "forms": 138, "paths": 314}, "r²SCAN": {"forms": 35, "paths": 21, "further_tops_looked_at": 22}}, "forms": [{"form": "A", "Cu": {"height_A": -1.34, "neighbours_A": {"Si": [2.32, 2.46, 2.54, 2.56, 2.66], "Ti": [2.63, 2.79]}, "next_atom_beyond_those_A": 3.03, "Voronoi_volume_A3": 15.8, "from_the_nearest_Si_site_A": 0.4, "Bader_charge_e": -0.29}, "emptiest_Si_site_before_it_was_emptied": {"height_A": -1.18, "neighbours_A": {"Ti": [2.53, 2.62, 2.68], "Si": [2.54, 2.56, 2.58, 2.58, 2.91, 3.11, 3.12]}, "next_atom_beyond_those_A": 3.2, "Voronoi_volume_A3": 14.8}, "nearest_atom_to_that_site_now_A": 2.46, "Cu_to_that_A": 2.95, "over_the_lowest_form_eV": {"r²SCAN": 0.0}}, {"form": "B", "Cu": {"height_A": -1.27, "neighbours_A": {"Si": [2.31, 2.45, 2.46], "Ti": [2.5, 2.64]}, "next_atom_beyond_those_A": 3.0, "Voronoi_volume_A3": 17.2, "from_the_nearest_Si_site_A": 0.84, "Bader_charge_e": -0.43, "moment_muB": 0.01}, "emptiest_Si_site_before_it_was_emptied": {"height_A": -1.22, "neighbours_A": {"Si": [2.39, 2.55, 2.6, 2.91, 2.97, 3.05, 3.12], "Ti": [2.5, 2.6, 2.66, 2.72], "C": [3.11]}, "next_atom_beyond_those_A": 3.46, "Voronoi_volume_A3": 14.5}, "nearest_atom_to_that_site_now_A": 1.56, "Cu_to_that_A": 1.56, "over_the_lowest_form_eV": {"r²SCAN": 1.07}}, {"form": "C", "Cu": {"height_A": -1.02, "neighbours_A": {"Si": [2.37, 2.48, 2.51, 2.56, 2.77], "Ti": [2.61, 2.67, 2.87, 3.0], "C": [2.96]}, "next_atom_beyond_those_A": 3.14, "Voronoi_volume_A3": 14.8, "from_the_nearest_Si_site_A": 0.48, "Bader_charge_e": -0.42}, "emptiest_Si_site_before_it_was_emptied": {"height_A": -3.35, "neighbours_A": {"Si": [2.49, 2.55, 2.67, 2.77, 2.89, 3.1, 3.14, 3.17, 3.21], "Ti": [2.51, 2.52, 2.7, 2.8, 2.8]}, "next_atom_beyond_those_A": 4.15, "Voronoi_volume_A3": 13.9}, "nearest_atom_to_that_site_now_A": 2.44, "Cu_to_that_A": 2.76, "over_the_lowest_form_eV": {"r²SCAN": 1.96}}], "main_hops": [{"hop": 1, "between_forms": ["B", "C"], "atoms_that_move_A": [["Si", 2.78], ["Si", 2.26], ["Cu", 1.98]], "Cu_at_the_top": {"height_A": -1.07, "neighbours_A": {"Si": [2.41, 2.49, 2.54, 2.65, 2.89], "Ti": [2.61, 2.7, 2.81, 2.86], "C": [2.99]}, "next_atom_beyond_those_A": 3.11, "Voronoi_volume_A3": 15.0, "Bader_charge_e": -0.41}, "top_over_its_two_ends_eV": {"r²SCAN": [1.22, 0.33]}, "top_over_the_lowest_form_eV": {"r²SCAN": 2.29}}], "lowest_route_along_[110]": {"hops_in_a_repeat": 12, "repeat_A": {"[110]": 7.16, "the normal to [110]": 4.13}, "highest_hop": 1, "migration_barrier_eV": {"r²SCAN": 2.29, "PBEsol": 2.43, "RPBE": 2.17}}, "lowest_route_along_the_normal_to_[110]": {"hops_in_a_repeat": 12, "repeat_A": {"[110]": 7.16, "the normal to [110]": 4.13}, "highest_hop": 1, "migration_barrier_eV": {"r²SCAN": 2.29, "PBEsol": 2.43, "RPBE": 2.17}}}], "result": {"along [110]": {"migration_barrier_eV": {"r²SCAN": 2.29, "PBEsol": 2.43, "RPBE": 2.17}}, "along the normal to [110]": {"migration_barrier_eV": {"r²SCAN": 2.29, "PBEsol": 2.43, "RPBE": 2.17}}, "log10_rates": {"about": "The common logarithm of (kT/h) exp(−E/kT), per second, with that migration barrier as E. The prefactor is assumed, and entropies and correlation are left out, so it may be off by a few powers of ten. It's for a defect that is already there.", "at_100_C": {"easiest direction": {"r²SCAN": -18.0, "PBEsol": -19.9, "RPBE": -16.4, "spread": 3.5}}, "at_400_C": {"easiest direction": {"r²SCAN": -4.0, "PBEsol": -5.0, "RPBE": -3.1, "spread": 1.9}}}}, "structures": {"of": "Cu in place of Si, with one Si vacancy, at the interface, relaxed in r²SCAN", "cell_A": [[7.1153, 4.1324, 0.0], [-7.1577, 4.1324, 0.0], [-0.29, -1.2874, 25.1803]], "interface_at_z_A": 12.59, "symbols": "Ti Ti Ti C C C C C C C Si Si Si Si Si Si Si Si Si Si Si Si Si Ti Ti Ti Ti Ti Ti Ti Ti Ti Ti Ti Ti Ti Ti Ti Ti Ti C C C C C C C C C C C C C C C C C C C C C Ti Si Si Si Si Si Si Si Si Si Si Si Si Si Si Si Si Si Si Si Si Si Si Si Si Si Si Si Si Si Si Si Si Si Si Si Si Si Si Si Si Si Si Si Si Si Si Si Si Si Si Si Si Si Si Si Cu", "lowest_form_A": [[0.91, 5.34, 23.76], [-1.34, 1.06, 23.67], [3.35, 1.14, 23.97], [0.28, 1.77, 21.86], [3.36, 1.15, 21.79], [2.33, 4.12, 21.94], [-0.73, 4.65, 21.86], [5.43, 3.49, 21.93], [-2.76, 2.28, 21.94], [-5.85, 2.92, 21.94], [0.93, 2.02, 23.76], [2.78, 3.62, 23.83], [5.71, 2.69, 23.83], [1.05, -0.41, 23.82], [-3.17, 2.8, 23.84], [-1.38, 4.42, 23.72], [-0.02, -0.04, 21.26], [-4.13, 3.52, 21.3], [2.01, 2.32, 21.26], [-1.06, 2.91, 21.24], [-2.12, 5.86, 21.26], [4.02, 4.67, 21.3], [0.96, 5.28, 21.22], [0.08, 4.5, 0.63], [4.76, 4.52, 0.75], [-4.59, 4.47, 0.75], [2.49, 4.53, 2.94], [0.14, 0.37, 2.93], [-2.26, 4.47, 2.93], [1.32, 2.44, 5.05], [-1.07, 6.56, 5.04], [-3.42, 2.45, 5.06], [3.72, 2.45, 7.22], [1.33, 6.57, 7.23], [-1.01, 2.43, 7.16], [-4.54, 4.54, 9.35], [0.17, 4.5, 9.33], [4.91, 4.53, 9.28], [2.56, 4.54, 11.57], [5.33, 3.28, 11.78], [-3.84, 5.26, 14.4], [-0.76, 4.65, 14.37], [5.39, 3.48, 14.25], [2.3, 4.11, 14.24], [-5.85, 2.92, 14.41], [0.28, 1.75, 14.28], [-2.79, 2.32, 14.43], [-2.46, 4.09, 16.88], [0.62, 3.5, 16.84], [-0.43, 6.45, 16.85], [3.68, 2.93, 16.83], [-4.48, 1.72, 16.87], [1.64, 0.56, 16.88], [-1.41, 1.13, 16.84], [-1.09, 2.9, 19.35], [1.98, 2.34, 19.36], [0.95, 5.27, 19.36], [-2.11, 5.87, 19.36], [4.02, 4.67, 19.39], [-4.14, 3.48, 19.39], [-0.04, -0.04, 19.37], [-2.06, 4.48, 11.38], [2.41, 3.08, 0.9], [2.5, 5.97, 0.76], [0.02, 7.24, 0.81], [0.14, 1.76, 0.78], [-2.3, 3.01, 0.75], [-2.25, 5.93, 0.9], [2.53, 1.73, 2.94], [4.86, 3.14, 2.94], [0.15, 5.88, 2.88], [-4.69, 3.12, 2.94], [-2.19, 1.75, 2.93], [0.08, 3.12, 2.88], [-3.47, 5.18, 5.07], [3.72, 3.82, 5.07], [1.27, 5.18, 5.07], [-5.78, 3.83, 5.07], [-1.08, 1.04, 5.04], [-1.02, 3.86, 5.06], [-3.38, 3.84, 7.19], [-1.1, 5.19, 7.22], [1.36, 3.84, 7.18], [3.68, 5.18, 7.17], [6.14, 3.83, 7.17], [1.31, 1.04, 7.21], [-2.14, 3.08, 9.32], [-2.22, 6.02, 9.4], [2.44, 3.14, 9.4], [2.62, 5.89, 9.34], [0.03, 7.24, 9.34], [0.27, 1.81, 9.32], [-4.34, 3.09, 11.47], [-2.17, 1.8, 11.44], [3.01, 1.99, 11.41], [0.26, 5.81, 11.47], [-4.16, 3.48, 13.78], [-1.14, 2.88, 13.67], [-2.15, 5.78, 13.74], [2.0, 2.3, 13.65], [0.9, 5.33, 13.75], [0.02, -0.02, 13.63], [4.05, 4.73, 13.74], [-2.78, 2.32, 16.27], [0.29, 1.73, 16.2], [-0.76, 4.67, 16.25], [-3.83, 5.27, 16.26], [2.31, 4.1, 16.2], [-5.85, 2.92, 16.27], [5.38, 3.49, 16.19], [-1.4, 1.13, 18.74], [1.66, 0.56, 18.76], [0.62, 3.49, 18.73], [-2.45, 4.09, 18.76], [3.68, 2.92, 18.74], [-4.46, 1.72, 18.76], [-0.43, 6.46, 18.74], [0.58, 0.18, 11.25]], "top_of_the_easiest_route_A": [[0.91, 5.34, 23.76], [-1.34, 1.06, 23.67], [3.35, 1.14, 23.97], [0.28, 1.77, 21.86], [3.36, 1.15, 21.79], [2.33, 4.12, 21.94], [-0.73, 4.65, 21.86], [5.43, 3.49, 21.93], [-2.76, 2.28, 21.94], [-5.85, 2.92, 21.94], [0.93, 2.02, 23.76], [2.78, 3.62, 23.83], [5.71, 2.69, 23.83], [1.05, -0.41, 23.82], [-3.17, 2.8, 23.84], [-1.38, 4.42, 23.72], [-0.02, -0.04, 21.26], [-4.13, 3.52, 21.3], [2.01, 2.32, 21.26], [-1.06, 2.91, 21.24], [-2.12, 5.86, 21.26], [4.02, 4.67, 21.3], [0.96, 5.28, 21.22], [0.04, 4.49, 0.62], [4.73, 4.5, 0.74], [-4.63, 4.46, 0.75], [2.37, 4.52, 2.92], [0.03, 0.36, 2.92], [-2.38, 4.45, 2.91], [1.18, 2.44, 5.03], [-1.2, 6.53, 5.05], [-3.56, 2.44, 5.05], [3.54, 2.45, 7.21], [1.14, 6.56, 7.24], [-1.32, 2.42, 7.15], [-4.89, 4.6, 9.41], [-0.02, 4.51, 9.36], [4.78, 4.42, 9.25], [2.39, 4.42, 11.65], [5.39, 3.05, 11.68], [-3.77, 5.26, 14.42], [-0.67, 4.66, 14.46], [5.44, 3.46, 14.25], [2.38, 4.1, 14.26], [-5.76, 2.92, 14.36], [0.36, 1.72, 14.32], [-2.68, 2.33, 14.37], [-2.4, 4.08, 16.89], [0.68, 3.49, 16.85], [-0.37, 6.46, 16.86], [3.73, 2.92, 16.84], [-4.42, 1.72, 16.85], [1.7, 0.54, 16.89], [-1.36, 1.12, 16.84], [-1.06, 2.9, 19.35], [2.01, 2.33, 19.37], [0.98, 5.27, 19.36], [-2.08, 5.87, 19.36], [4.05, 4.67, 19.39], [-4.12, 3.48, 19.39], [-0.01, -0.04, 19.38], [-2.33, 4.43, 11.39], [2.37, 3.07, 0.89], [2.46, 5.96, 0.76], [-0.02, 7.23, 0.8], [0.1, 1.75, 0.78], [-2.35, 3.0, 0.74], [-2.29, 5.91, 0.9], [2.42, 1.72, 2.93], [4.76, 3.12, 2.92], [0.04, 5.87, 2.88], [-4.8, 3.1, 2.92], [-2.3, 1.73, 2.93], [-0.04, 3.1, 2.86], [-3.62, 5.16, 5.06], [3.58, 3.78, 5.02], [1.14, 5.17, 5.07], [-5.91, 3.81, 5.07], [-1.2, 1.02, 5.04], [-1.14, 3.83, 5.04], [-3.58, 3.88, 7.24], [-1.32, 5.11, 7.22], [1.16, 3.84, 7.18], [3.48, 5.09, 7.11], [5.97, 3.8, 7.16], [1.13, 1.02, 7.15], [-4.09, 2.15, 9.11], [-2.42, 5.86, 9.35], [2.28, 3.17, 9.37], [2.85, 6.98, 11.4], [-0.13, 7.18, 9.42], [0.02, 1.91, 9.15], [2.99, 2.0, 11.38], [0.25, 5.7, 11.54], [-4.05, 3.5, 13.74], [-0.98, 2.94, 13.74], [-2.07, 5.73, 13.75], [2.08, 2.29, 13.68], [0.96, 5.3, 13.79], [0.05, -0.06, 13.67], [4.12, 4.72, 13.67], [-2.71, 2.32, 16.25], [0.35, 1.72, 16.23], [-0.7, 4.67, 16.3], [-3.77, 5.26, 16.28], [2.37, 4.09, 16.2], [-5.78, 2.92, 16.25], [5.43, 3.48, 16.19], [-1.38, 1.13, 18.74], [1.69, 0.55, 18.77], [0.65, 3.49, 18.74], [-2.42, 4.09, 18.77], [3.72, 2.91, 18.75], [-4.43, 1.72, 18.75], [-0.39, 6.46, 18.75], [-0.16, 3.05, 11.42], [0.22, 0.59, 11.17], [-2.22, 1.57, 11.52]]}, "notes_on_the_results": {"doubts": ["For Cu in place of Si, with one Si vacancy, at the interface: its highest hop along [110] moves 3 atoms at once, by 7.0 Å in all, in a cell only 8.2 Å wide, so its barrier may depend on that width.", "For Cu in place of Si, with one Si vacancy, at the interface: its highest hop along the normal to [110] moves 3 atoms at once, by 7.0 Å in all, in a cell only 8.2 Å wide, so its barrier may depend on that width."]}, "run_times": ["search for forms and paths on the learned potential PET-MAD, 2 runs (118 atoms): 26 to 2,157 s each on 16 vCPUs (AMD EPYC, AMD EPYC 9755).", "r²SCAN relaxations of forms, paths and saddles in the DFT code, 18 runs (118 atoms): 9 to 162 s each on one H100.", "force constants on the learned potential PET-MAD, from which DFT's optimiser starts, 12 runs (118 atoms): 29 to 281 s each on 8 vCPUs (AMD EPYC, AMD EPYC 9755, Intel Xeon).", "search for forms and paths on the learned potential PET-MAD, 15 runs (118 atoms): 2 to 442 s each on 8 vCPUs (AMD EPYC, AMD EPYC 9755, Intel Xeon).", "r²SCAN single point, with a search for lower electronic states, in the DFT code, 5 runs (96 to 119 atoms): 502 to 775 s each on 8 vCPUs (AMD EPYC, AMD EPYC 9755).", "r²SCAN single point, with a search for lower electronic states, in the DFT code, in which at least one calculation stopped for want of memory (118 atoms): 763 s on 8 vCPUs (AMD EPYC 9755).", "r²SCAN single point, with a search for lower electronic states, in the DFT code (118 atoms): 46 s on one H100.", "PBEsol stresses of the perfect crystal, for its lattice, in the DFT code (6 atoms): 76 s on 16 vCPUs (AMD EPYC).", "PBEsol single point, with a search for lower electronic states, in the DFT code, 4 runs (96 to 119 atoms): 203 to 288 s each on 8 vCPUs (AMD EPYC, AMD EPYC 9755).", "RPBE stresses of the perfect crystal, for its lattice, in the DFT code (6 atoms): 59 s on 16 vCPUs (AMD EPYC).", "RPBE single point, with a search for lower electronic states, in the DFT code, 4 runs (96 to 119 atoms): 174 to 384 s each on 8 vCPUs (AMD EPYC, AMD EPYC 9755)."]}